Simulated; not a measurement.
{"formula": "Cs3CeU2S6", "space_group": "C2/m", "property": "magnetic ordering temperature, exchange couplings and magnons", "method": {"name": "r²SCAN linear response, with a classical Monte Carlo", "program": "The DFT code and UppASD 6.0.2", "known_error": "Our tests had too few crystals with such spins to give its error."}, "notes": ["These values belong to the calculated collinear order, which may well not be the real one, and another order would have others.", "Because of the f moments of Ce and U, none of the figures below is given as a value.", "The spins are turned slightly, with all the electrons free to relax, and the energy is mapped on E = −Σ J e·e over pairs of unit vectors, so a positive J favours parallel spins.", "The response is on a k-mesh of 45 points, with 252 empty bands and a smearing of 0.05 eV.", "The Curie–Weiss temperature is much rougher than an ordering temperature, and can have the wrong sign where couplings compete.", "The remaining notes are on the crystal's structure and ground state.", "r²SCAN leaves the 4f electron of trivalent Ce at the Fermi level, which can make an insulator a metal. A partly filled 4f shell has several states in r²SCAN, and a calculation can end in one that is up to 0.1 eV per atom above the lowest.", "A partly filled 5f shell has several states in r²SCAN, and a calculation can end in one that is up to 0.1 eV per atom above the lowest, with another gap and another ranking of the magnetic orders.", "The ground state's moments on uranium are the spins alone, without the orbital moments that spin–orbit coupling brings. The real moments on uranium, and their order, may be quite different, or they may vanish.", "r²SCAN puts the filled 5f levels of uranium too high and the empty ones too low, so the real gap may be much wider than r²SCAN's.", "With spin–orbit coupling a gap in r²SCAN+rVV10 is usually too narrow, so it needn't be nearer the real one than the gap without.", "r²SCAN+rVV10 can choose the wrong magnetic order, or give one to a crystal that really has none."], "caution": "Some of these results are doubtful; see the notes after them.", "values": {"neel_temperature_K": null}, "structure": {"cell": {"a": 7.275, "b": 12.597, "c": 8.421, "beta": 106.73}, "sites": [["Cs", "2a", 0, 0, 0], ["Cs", "4g", 0, 0.3349, 0], ["Ce", "2d", 0, 0.5, 0.5], ["U", "4h", 0, 0.1665, 0.5], ["S", "4i", 0.225, 0, 0.6874], ["S", "8j", 0.2314, 0.3312, 0.6878]], "relaxed_in": "r²SCAN+rVV10", "starting_structure": "a calculated one from the Alexandria database"}, "ground_state": {"method": "r²SCAN+rVV10", "program": "dft", "energy_above_hull_meV_per_atom": 6, "magnetic_order": "antiferromagnetic"}, "notes_on_the_results": {"notes": ["In this calculation it is an insulator, with a gap of 0.23 eV. That is judged on a k-mesh, between whose points so narrow a gap may close. Its spins are Ce 1.05 and U 2.97 μB, with what they induce around them. Spin–orbit coupling is left out, and the functional describes the f moments of Ce and U badly, so what follows may be far from the truth.", "The chief couplings in meV, each with the first atom's number of such neighbours and how their spins lie: Ce–U +2.92 (6 at 4.20 Å, 33% opposed), +0.23 (6 at 8.40 Å, opposed); U–U +5.47 (3 at 4.20 Å, 67% opposed), +0.37 (3 at 8.40 Å, parallel), +0.04 (4 at 8.42 Å, half opposed).", "All of one atom's couplings add up to: Ce +4.15, U −3.11 meV. In such a sum each counts as positive where it favours this order. The model fades them out between 7 and 14 Å, and each sum is of the faded ones, though the chief couplings are given whole. In the model, parallel spins lie 13 meV per spin below this order, with the structure held.", "Cooled in UppASD, the model ends in another collinear order, 13 meV per spin below this order. In that state the U–U pairs at 4.20 Å that are opposed in this order have a mean cosine of +1.00, and the Ce–U pairs at 4.20 Å that are opposed in this order have a mean cosine of +1.00.", "In a classical Monte Carlo (UppASD) the cooled state orders at 61 K, against 99 K in mean field. That state isn't the collinear order that was calculated. Couplings from small turns may not hold so far from the calculated order, so they suggest only that turning some spins would lower it. In one direction its order has next to no stiffness, since its layers or chains are hardly coupled or since couplings cancel, and a lone layer or chain of such spins never quite orders. So the Monte Carlo's figure is only an estimate: the temperature at which the order spreads across the finite sample that was simulated, or across one of its layers. Whether and where the real crystal orders would depend on its anisotropy and on quantum fluctuations, which are left out. The Curie–Weiss temperature is +91 K for these classical spins.", "In our tests this response put near neighbours' couplings up to about 4 meV too far in favour of the order that it started from. With couplings as weak as these, that can decide whether the order is stable, and raise its temperature and its magnons' energies and speeds.", "With the same couplings, quantum spins that all had one S would have mean-field and Curie–Weiss temperatures (S + 1)/S times as large as these classical ones. But the model's moments differ in size, and if the real spins do too, no such factor holds."]}, "run_times": {"this_property": ["r²SCAN single point (24 atoms, 30 k-points, spin-polarised, light settings): 64 s on 16 vCPUs (Intel Xeon).", "r²SCAN single point with exchange couplings (24 atoms, 45 k-points, spin-polarised): 19 min on 32 vCPUs (Intel Xeon).", "UppASD, classical Heisenberg Monte Carlo temperature scan with the model's ground state (6 spins and 270 couplings per cell, supercells of some thousands of spins): 37 s on 16 vCPUs (AMD EPYC).", "Together these used 11 vCPU-hours."]}}